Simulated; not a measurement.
{"formula": "PbO", "space_group": "Pbcm", "property": "point defect", "of": {"defect": "O vacancy"}, "method": {"name": "r²SCAN+rVV10 supercell at one k-point, searched from several starting structures in PBEsol, corrected for its size, and set against HSE06's band edges", "program": "VASP 6.6.1, with our DFT code for the band edges and the permittivity, and pydefect 0.10.1 for the correction", "known_error": "Seven anion vacancies' levels were 0.6 eV from measured ones on average; formation energies were 0.5 eV off for Schottky and Frenkel pairs, nearly all in halides, and a like calculation of neutral oxygen vacancies was 0.8 eV off."}, "notes": ["Charges from +2 to −2 were calculated, in a supercell of 64 atoms whose images lie 11.1 Å apart. There, at one mean-value k-point, away from Γ, VASP relaxed 13 defect structures with PBEsol, and then, with r²SCAN+rVV10, the best at each charge that the defect held. A relaxation stops, often at its first step in the second functional, once it is predicted to gain under 4 meV more in the first or 8 meV in the second, and that gain is counted. One that runs out of steps may have up to 50 meV left. The size correction (after Kumagai and Oba) uses a static permittivity of 9 to over 200 by axis.", "The remaining notes are on the crystal's structure and ground state.", "The gap in r²SCAN+rVV10 is typically 20 to 30% too narrow, by our tests.", "With spin–orbit coupling a gap in r²SCAN+rVV10 is usually too narrow, so it needn't be nearer the real one than the gap without."], "caution": "Some of these results are doubtful; see the notes after them.", "structure": {"cell": {"a": 5.93, "b": 5.509, "c": 4.706}, "sites": [["Pb", "4d", 0.2298, 0.0109, 0.25], ["O", "4d", 0.1329, 0.407, 0.25]], "relaxed_in": "r²SCAN+rVV10", "starting_structure": "a measured one from the Crystallography Open Database"}, "values": {"host_band_gap_eV": 2.96, "stable_charges": [2, 0], "further_charges_may_be_stable": true, "transition_levels": [{"charges": "+2/0", "above_valence_band_eV": 1.91, "below_conduction_band_eV": 1.05}], "formation_energy_with_fermi_level_at_valence_band_top_eV": {"+2": -2.73, "+1": -0.79, "0": 1.08, "-1": 4.49, "-2": 7.24}, "formation_energy_with_fermi_level_in_mid_gap_eV": 0.23, "growth_for_these_energies": {"favours_the_defect": "most", "chemical_potentials_from_elements_at_0_K_eV": {"O": -2.53}, "in_equilibrium_with": ["elemental Pb"]}, "opposite_growth": {"chemical_potentials_from_elements_at_0_K_eV": {"O": -1.1}, "in_equilibrium_with": ["O₂ gas at 1000 K and 1 bar"], "adds_to_formation_energy_eV": 1.43}, "capture_of_a_carrier": {"charge_before": 0, "captures": "hole", "zero_phonon_line_eV": 1.88, "relaxation_energy_eV": 0.47, "mean_phonon_energy_meV": 33, "huang_rhys_factor": 14.1, "classical_barrier_to_nonradiative_capture_eV": 1.07, "emission_peak_if_radiative_eV": 1.41, "emission_width_at_300_K_eV": 0.39}}, "ground_state": {"method": "r²SCAN+rVV10", "program": "our DFT code", "energy_above_hull_meV_per_atom": 0, "magnetic_order": "none"}, "notes_on_the_results": {"notes": ["Aligned by the mean electrostatic potential, HSE06's valence-band top lies 0.39 eV below r²SCAN+rVV10's, and its conduction-band bottom 0.15 eV above r²SCAN+rVV10's, whose gap is 2.42 eV with the supercell's settings. These values leave out spin–orbit coupling, which narrows the ground state's gap by 0.12 eV. Unless it is said below, a deep level stays put while those edges move, so its depth changes by that edge's shift.", "The level (+2/0) takes more than one electron at once, but there the charge +1 lies 0.03 eV higher, so near that a negative U isn't shown. No negative state was found to be stable in the gap (though the crossing (0/−2) lies only 0.12 eV inside the conduction band).", "At a charge of +2, its 4 nearest Pb (at first 2.23 to 2.46 Å away) move by 0.1 to 0.4 Å outwards. At a charge of 0, its 4 nearest Pb (at first 2.23 to 2.46 Å away) move by up to 0.1 Å outwards and 0.3 Å inwards.", "At a charge of −2 it or the atoms near it can rearrange, but the best such structure that was found misses being stable by 0.24 eV where it comes nearest: one Pb atom nearby moves 1.0 Å towards the site, and then has 1 O at 2.37 Å.", "At a charge of 0 the defect can capture a hole from the valence-band top, which frees 1.88 eV. The atoms then move, by 5.0 amu^½ Å in mass-weighted distance, and give 0.47 eV to phonons, so the emission peaks at 1.41 eV. Of that relaxation, 0.22 eV is the correction for the cell's size, mostly for the ions' polarisation beyond it. The motion and its forces are only those within the cell. By the forces that set off that motion, the phonons' mean energy is 33 meV, and so the Huang–Rhys factor is 14. That makes the band 0.29 eV wide at half its height in the cold, and 0.39 eV at 300 K. The two states' parabolas cross 1.1 eV up, which is the classical barrier to capture without light. Any error in HSE06's gap passes into these energies. This capture is at the level (+1/0), 1.88 eV above the valence-band top and 1.08 eV below the conduction-band bottom. That isn't among the levels above, since the state at a charge of +1 misses being stable by 0.03 eV where it comes nearest. In that state, with one unpaired electron and 45% of the atoms' spin on two Pb, its 4 nearest Pb (at first 2.23 to 2.46 Å away) move by up to 0.1 Å outwards and 0.2 Å inwards. Stiff modes rule the phonons' mean energy, so the Huang–Rhys factor is a lower bound. The hole is taken from its band's edge, though by this method it first traps itself in this crystal, by perhaps 0.28 eV, which would lower the zero-phonon line by as much. In our tests in GaN, this method's emission peaks were 0.15 to 0.9 eV too low.", "O₂ is taken as no richer than at 1000 K and 1 bar, and all else is at 0 K. With the Fermi level less than 1.36 eV above the valence-band top its energy is below zero, so it would form until it had pushed the Fermi level back.", "At a charge of −1, where it isn't stable, the last carriers may be the band's own, which only so small a cell holds near the defect. Only the nearest neighbours are listed, so longer bonds may be left out. In such a compound of Pb, HSE06's gap may be too wide as well as too narrow, and the levels' depths err with it. The edges' error also passes into the formation energies of charged states, and of those with a shallow or localised carrier."]}, "run_times": {"this_property": ["Our DFT code, r²SCAN single point, 2 runs (8 atoms): 4 s (240 k-points) and 5 s (72 k-points) on 4 vCPUs (AMD EPYC 9R45).", "Our DFT code, r²SCAN single point with band energies, 5 runs (8 atoms): from 4 s (72 k-points, bands at 15 k-points) to 12 s (72 k-points, bands at 49 k-points) on 4 vCPUs, summing to 36 s.", "Our DFT code, HSE06 single point with band energies (8 atoms, 64 k-points, bands at 5 k-points): 53 s on 16 vCPUs (AMD EPYC).", "Our DFT code, r²SCAN DFPT Γ-point phonons, permittivity and Born charges with their ground state (8 atoms, 96 k-points, further k-points of its own for the field's response): 20 s on 16 vCPUs (AMD EPYC).", "Our DFT code, r²SCAN DFPT Γ-point phonons with their ground state (8 atoms, 384 k-points): 33 s on 16 vCPUs (AMD EPYC).", "pydefect, finite-size charge corrections, 16 runs: 2 to 5 s each on 4 vCPUs (AMD EPYC), summing to 55 s.", "Its runs, timed or not, include those on the perfect crystal, and any on an element, but not those behind its hull of competing phases."]}}